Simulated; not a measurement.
{"formula": "FeAu", "space_group": "P4/mmm", "property": "magnetic ground state among collinear orders", "method": {"name": "r²SCAN", "program": "dft", "known_error": "On metals of V to Ni other than oxides and halides in our tests, it told rightly whether a magnet has a net moment or is an antiferromagnet in 82 of 96, made strong magnets' net moments 14% too large on average, and gave moments to 13 of 22 that have no magnetic order. Its competing phases and elements may have used one too. Put on one zero, their energies agreed within 0.13 meV per atom in nine of ten, but about one magnetic run in fifty ended in another state."}, "notes": ["The moments are spins alone, and a site's is that within a sphere whose radius is about 0.4 of its atom's shortest bond.", "The values with spin–orbit coupling rest on a further run, with no atom moved and the spins started along c. All the others leave it out.", "Moments that are too large can reverse the polarisation's sign, as they do in iron.", "r²SCAN puts the magnetic metals Cr, Fe and Co too low in energy beside many of their compounds, so one that has been made can seem unstable, most of all where that element is among its competing phases.", "In our tests r²SCAN made most magnetic metals' net moments too large, a few by over half. A weak moment can be several times too large, and even a large one may not be real."], "caution": "Some of these results are doubtful; see the notes after them.", "structure": {"cell": {"a": 2.78, "c": 3.899}, "sites": [["Fe", "1a", 0, 0, 0], ["Au", "1d", 0.5, 0.5, 0.5]], "relaxed_in": "r²SCAN", "starting_structure": "a calculated one from the Materials Cloud three-dimensional crystals database, as copied in the data set Massive Atomic Diversity"}, "values": {"magnetic_order": "ferromagnetic", "kind_of_order_is_decided_in_this_method": true, "net_moment_μB_per_formula_unit": 3.12, "magnetisation_T": 1.21, "site_moments_μB": {"Fe": 3.21, "Au": 0.04}, "spin_polarisation_at_fermi_level_percent": -51, "with_spin_orbit": {"sizes_of_spin_moments_μB": {"Fe": 3.22}, "net_spin_moment_μB_per_formula_unit": 3.13}, "without_it_on_the_same_k_points": {"sizes_of_spin_moments_μB": {"Fe": 3.22}, "net_spin_moment_μB_per_formula_unit": 3.13}, "list_of_orders": [{"order": "parallel spins", "energy_meV_per_magnetic_atom": 0}, {"order": "spins opposed in none of the Fe–Fe pairs at 2.78 Å, half at 3.90 Å and none at 3.93 Å", "energy_meV_per_magnetic_atom": 17.4}, {"order": "spins opposed in none of the Fe–Fe pairs at 2.78 Å, all at 3.90 Å and none at 3.93 Å", "energy_meV_per_magnetic_atom": 49}, {"order": "spins opposed in half of the Fe–Fe pairs at 2.78 Å, none at 3.90 Å and half at 3.93 Å", "energy_meV_per_magnetic_atom": 159}, {"order": "spins opposed in all of the Fe–Fe pairs at 2.78 Å, all at 3.90 Å and none at 3.93 Å", "energy_meV_per_magnetic_atom": 259}]}, "measured": ["Measured on FeAu (P4/mmm): ordered moment 2.5 μB (film, for Fe).", "Measured on FeAu (alloy, Fm-3m): ordered moment 0.2 μB (for Au, XMCD at the Au L3)."], "ground_state": {"method": "r²SCAN", "program": "dft", "energy_above_hull_meV_per_atom": 111}, "notes_on_the_results": {"notes": ["By their coarse meshes of k-points, the list's energies can be several meV off.", "The polarisation is averaged over about 0.1 eV, and is negative since it favours the minority spin.", "This is the lowest state found from nine collinear starts. The list's distances and energies, per Fe, are from rougher runs with fewer k-points, on the structure relaxed from parallel spins. With the two compared states relaxed and with the full k-points, the best other state of short period lies 47 meV per Fe higher. An order that turns over less often, as with two layers up and two down, lies closer to parallel spins, at +17.9 meV per Fe with the full k-points, but isn't counted as the best other state. The list leaves out further states, from +166 up."]}}